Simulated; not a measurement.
{"formula": "Ag2Cr2O7", "space_group": "P-1", "property": "surface energy and band edges", "of": {"face": "(1 0 -1)", "termination": "O (out of CrO), with O at 0.80 Å, O at 1.12 Å, Cr (out of CrO) at 1.31 Å and CrO at 1.92 Å beneath it as cut"}, "method": {"name": "r²SCAN on a slab, with HSE06 for the band edges that are marked so", "program": "dft", "known_error": "In our tests on ten faces, ionisation energies were on average 0.4 eV off in HSE06 and 0.8 in r²SCAN, and up to 1.1 and 1.7 too low (MgO), and seven faces' affinities 0.3 and 0.4 eV off on average, and up to 0.9 and 1.2; the surface energy is untested."}, "notes": ["The cut isn't flat, but goes round some atoms.", "The cut breaks 11.6 Ag–O (2.33 to 2.66 Å) bonds per nm², for the two new faces together.", "The slab is bare and stoichiometric. A learned potential (PET-OMat) chose its cut and starting positions, from which r²SCAN relaxed it, with its middle held. A reconstruction may have been missed.", "The remaining notes are on the crystal's structure and ground state.", "The gap in r²SCAN is typically 20 to 30% too narrow, by our tests."], "values": {"surface_energy_J_per_m2": 0.25, "ionisation_energy_eV": 7.48, "electron_affinity_eV": 6.02, "ionisation_energy_hse06_eV": 8.18, "electron_affinity_hse06_eV": 5.73, "gap_at_face_eV": 1.46, "tensile_surface_stress_averaged_over_directions_N_per_m": 0.7, "outer_atoms_move_out_from_slab_middle_A": {"O": 0.04}}, "structure": {"cell": {"a": 6.529, "b": 6.843, "c": 7.091, "alpha": 91.83, "beta": 112.16, "gamma": 94.39}, "sites": [["Ag", "2i", 0.2327, 0.1306, 0.4544], ["Ag", "2i", 0.2549, 0.6505, 0.181], ["Cr", "2i", 0.2555, 0.1594, 0.9809], ["Cr", "2i", 0.3, 0.6559, 0.6852], ["O", "2i", 0.0463, 0.6394, 0.6637], ["O", "2i", 0.1278, 0.3508, -0.0031], ["O", "2i", 0.1666, 0.0674, 0.7485], ["O", "2i", 0.231, 0.0016, 0.1398], ["O", "2i", 0.343, 0.7955, 0.5174], ["O", "2i", 0.3882, 0.4424, 0.6659], ["O", "2i", 0.4609, 0.7566, 0.9358]], "relaxed_in": "r²SCAN", "starting_structure": "a measured one from the Crystallography Open Database", "slab": {"atoms": 66, "thickness_A": 16.9, "surface_cell": {"a": 6.84, "b": 7.61, "gamma": 95.5}}}, "ground_state": {"method": "r²SCAN", "program": "dft", "energy_above_hull_meV_per_atom": 0, "magnetic_order": "none"}, "notes_on_the_results": {"notes": ["Another cut of this face gives 0.25 J/m²."]}, "run_times": {"this_property": ["The learned potential PET-OMat, first guess at the structure, which DFT may not use (22 atoms): 19 s on 4 vCPUs (AMD EPYC).", "The learned potential PET-OMat, screening and relaxations of candidate slabs, 3 runs (at most 128 atoms): from 3.1 min (1 face) to 11 min (17 faces) on 16 vCPUs, summing to 18 min.", "r²SCAN relaxation in a fixed cell, 8 runs (9 k-points, cell with vacuum): from 30 s (44 atoms, 8 steps) to 1.7 min (44 atoms, 10 steps) on 16 vCPUs, summing to 7.5 min.", "r²SCAN single point, 9 runs: from 9 s (22 atoms, 48 k-points) to 35 s (66 atoms, 9 k-points, cell with vacuum) on 16 vCPUs (Intel Xeon), summing to 3.7 min.", "r²SCAN single point, 6 runs: from 10 s (22 atoms, 36 k-points) to 17 s (44 atoms, 4 k-points, cell with vacuum) on 4 vCPUs, summing to 88 s.", "r²SCAN single point with band energies, 5 runs: from 14 s (22 atoms, 60 k-points, bands at 1 k-point) to 56 s (66 atoms, 9 k-points, bands at 20 k-points, cell with vacuum) on 16 vCPUs, summing to 3.1 min.", "r²SCAN single point with band energies (22 atoms, 36 k-points, bands at 1 k-point): 8 s on 4 vCPUs (AMD EPYC).", "HSE06 single point with band energies (22 atoms, 60 k-points, bands at 4 k-points): 41 s on 32 vCPUs (AMD EPYC).", "HSE06 single point, 4 runs (44 atoms, 4 k-points, cell with vacuum): 45 to 69 s each on 16 vCPUs, summing to 3.9 min.", "Together these used 10 vCPU-hours.", "These runs were for 4 cuts of its faces together."]}}